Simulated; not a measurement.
{"formula": "Tb2FeGa8", "space_group": "P4/mmm", "property": "plasma frequency and Fermi velocity", "method": {"name": "r²SCAN", "program": "Our DFT code and BoltzTraP2 26.3.1", "known_error": "In our tests on 28 metals, its plasma frequencies missed the measured ones by 13% in the median and were mostly too high, most of all in the magnets Fe and FeSn, at 1.7 and 2.6 times the measured."}, "notes": ["BoltzTraP2 interpolated the bands from 7560 irreducible k-points. The sums over the Fermi surface are at 300 K, without spin–orbit coupling. The plasma frequency is Drude's, unscreened. All electrons are taken to have one mean free path λ, which isn't calculated. Correlations that make electrons heavier are left out.", "These are the figures of the magnetic order that is given, and can change much with that order.", "The remaining notes are on the crystal's structure and ground state.", "Tb is calculated as trivalent, with its 4f electrons held in the core, so their moment and levels are left out. Its PAW file is pslibrary's, regenerated with an added f projector that was set by agreement with VASP.", "r²SCAN puts the magnetic metals Cr, Fe and Co too low in energy beside many of their compounds, so one that has been made can seem unstable, most of all where that element is among its competing phases.", "r²SCAN can give a metal moments that are too large, or that the real one lacks, and can choose the wrong order."], "values": {"plasma_frequency_eV": 3.7, "rms_fermi_velocity_1e5_m_per_s": 5.55, "resistivity_times_mean_free_path_1e-16_ohm_m2": 21.4, "lowest_plasma_frequency_eV": 3.55, "highest_plasma_frequency_eV": 3.77, "resistivity_times_mean_free_path_along_best_axis_1e-16_ohm_m2": 20.6, "resistivity_times_mean_free_path_along_worst_axis_1e-16_ohm_m2": 23.4}, "structure": {"cell": {"a": 4.221, "c": 11.127}, "sites": [["Tb", "2g", 0, 0, 0.3075], ["Fe", "1a", 0, 0, 0], ["Ga", "2e", 0, 0.5, 0.5], ["Ga", "2h", 0.5, 0.5, 0.3059], ["Ga", "4i", 0, 0.5, 0.1169]], "relaxed_in": "r²SCAN", "starting_structure": "a calculated one from the Materials Project"}, "ground_state": {"method": "r²SCAN", "program": "our DFT code", "energy_above_hull_meV_per_atom": 20, "magnetic_order_without_4f_moments": "antiferromagnetic"}, "notes_on_the_results": {"notes": ["The plasma frequency is 3.77 eV in the ab plane and 3.55 along c, with a root mean square of 3.70. On their own k-mesh, these sums have 0.31 states per eV and atom at the Fermi level.", "The resistivity times λ is 20.6 × 10⁻¹⁶ Ω m² in the ab plane and 23.4 along c, with a harmonic mean of 21.4."]}, "run_times": {"this_property": ["Our DFT code, r²SCAN single point with band energies, 29 runs (22 atoms, 243 k-points, spin-polarised): from 30 s (bands at 30 k-points) to 3.2 min (bands at 459 k-points) on 16 vCPUs (AMD EPYC), summing to 63 min.", "BoltzTraP2, band interpolation and Boltzmann transport, 6 runs (22 atoms, 16 bands): from 4 s (30 irreducible k-points) to 50 s (2,669 irreducible k-points) on 4 vCPUs, summing to 88 s.", "BoltzTraP2, band interpolation and Boltzmann transport (22 atoms, 16 bands, 7,560 irreducible k-points): 5.0 min on 32 vCPUs (AMD EPYC).", "Together these used 19 vCPU-hours."]}}